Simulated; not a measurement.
{"formula": "ZrMn3Pd12", "space_group": "P4/mmm", "property": "magnetic ground state among collinear orders", "method": {"name": "r²SCAN", "program": "dft", "known_error": "On metals of V to Ni other than oxides and halides in our tests, it told rightly whether a magnet has a net moment or is an antiferromagnet in 82 of 96, made strong magnets' net moments 14% too large on average, and gave moments to 13 of 22 that have no magnetic order. Its competing phases and elements may have used any of our builds. Put on one zero, their energies agreed within 0.13 meV per atom in nine of ten, but about one magnetic run in fifty ended in another state."}, "notes": ["The moments are spins alone, and a site's is that within a sphere whose radius is about 0.4 of its atom's shortest bond.", "A label such as Mn1 counts that element's sites, in the structure's order.", "Plain r²SCAN's moments in the antiferromagnetic metals that we tested were about right where the measured ones are large, but 1 to 2 μB too high where those are about 2 μB or less. Plain r²SCAN also gives moments, small or large, to many metals that have no magnetic order."], "caution": "Some of these results are doubtful; see the notes after them.", "values": {"magnetic_order": "antiferromagnetic", "kind_of_order_is_decided_in_this_method": false, "net_moment_μB_per_formula_unit": 0.0, "site_moments_μB": {"Mn1": [4.17, -4.17], "Mn2": [4.21, -4.21], "Pd2": [0.3, -0.3], "Pd3": [0.15, -0.15], "Pd4": [0.07, -0.07], "Pd5": [0.25, -0.25]}, "list_of_orders": [{"order": "the ground state's order (spins opposed in none of the Mn1–Mn2 pairs at 3.84 Å, none of the Mn1–Mn1 pairs at 3.94 Å and all of the Mn2–Mn2 pairs at 7.98 Å)", "energy_meV_per_magnetic_atom": -2.5}, {"order": "parallel spins", "energy_meV_per_magnetic_atom": 0}, {"order": "spins opposed in none of the Mn1–Mn2 pairs at 3.84 Å, 1/4 of the Mn1–Mn1 pairs at 3.94 Å and none of the Mn2–Mn2 pairs at 7.98 Å", "energy_meV_per_magnetic_atom": 11.6}, {"order": "spins opposed in all of the Mn1–Mn2 pairs at 3.84 Å, none of the Mn1–Mn1 pairs at 3.94 Å and all of the Mn2–Mn2 pairs at 7.98 Å", "energy_meV_per_magnetic_atom": 39}]}, "structure": {"cell": {"a": 3.936, "c": 15.66}, "sites": [["Zr", "1a", 0, 0, 0], ["Mn", "1b", 0, 0, 0.5], ["Mn", "2g", 0, 0, 0.2549], ["Pd", "1c", 0.5, 0.5, 0], ["Pd", "1d", 0.5, 0.5, 0.5], ["Pd", "2h", 0.5, 0.5, 0.2526], ["Pd", "4i", 0, 0.5, 0.1281], ["Pd", "4i", 0, 0.5, 0.3771]], "relaxed_in": "r²SCAN", "starting_structure": "a calculated one from the Alexandria database"}, "ground_state": {"method": "r²SCAN", "program": "dft", "energy_above_hull_meV_per_atom": 5}, "notes_on_the_results": {"notes": ["By their coarse meshes of k-points, the list's energies can be several meV off.", "The magnetic order is undecided, since the lowest states are too close to rank with confidence. One of them has a net moment of 14.5 μB per formula unit, and the values are for another. Spins are parallel out to 7.87 Å, and opposed in all of the Mn2–Mn2 pairs at 7.98 Å and in none at 8.63 Å. The spins form (001) layers 3.8 to 8.0 Å apart, three up and three down.", "This is the lowest state found from 15 collinear starts. The list's distances and energies, per Mn, are from rougher runs with fewer k-points, on the structure relaxed from parallel spins. With the full k-points, and relaxed only where that promised a gain, this state lies 3.6 meV per Mn below parallel spins. Relaxing this order promised next to no gain, so its structure is the one to which the parallel start relaxed. The list leaves out further states, from +13.0 up."]}}